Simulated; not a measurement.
{"formula": "Cs3BiO3", "space_group": "P2_13", "property": "phonon spectrum", "method": {"name": "harmonic phonons by finite displacements in r²SCAN+rVV10", "program": "The DFT code for the forces and phonopy 4.13 for the interpolation, with our own scripts for the force constants and sums", "known_error": "In our tests of r²SCAN on insulators without moments, the highest optical frequency at Γ, without any longitudinal shift, was typically 1.3% from the measured one (91 crystals) and the entropy at 298 K 1.2% (62), with nine in ten within about 6 and 4%, but one soft polar mode was 30% too low."}, "notes": ["The force constants are from frozen waves at 4 distinct wavevectors, on a superlattice that is at least 18 Å across.", "The LO–TO splitting is from Born charges and ε∞ found by perturbation theory with r²SCAN.", "The optical frequencies at Γ are without the shift of the longitudinal modes.", "The sums over the modes are given whether or not the crystal survives to each temperature, and leave out anharmonicity and thermal expansion.", "An instability between the calculated wavevectors could be missed, as could a weak one to a uniform strain.", "The Debye temperature is that of a Debye spectrum with the same mean frequency, and can lie far from the usual one, which rests on the sound waves.", "The dispersion's lines are in the reciprocal axes of the conventional cell, and run from Γ up to the wave that doubles the primitive cell. A point with * is interpolated, which is least sure for the lowest branches, and can make a real mode imaginary. At ζ = 0 the longitudinal modes have their shift for that direction.", "The vibrations are calculated without spin–orbit coupling, which can shift them with such heavy atoms.", "The remaining notes are on the crystal's structure and ground state.", "Without spin–orbit coupling, a wide gap in r²SCAN+rVV10 of an oxide of Bi is typically within about 10% of the measured edge of absorption."], "caution": "The crystal's structure or ground state is in some doubt; see the notes after the results.", "structure": {"cell": {"a": 9.126}, "sites": [["Cs", "4a", 0.0289, 0.0289, 0.0289], ["Cs", "4a", 0.532, 0.532, 0.532], ["Cs", "4a", 0.7716, 0.7716, 0.7716], ["Bi", "4a", 0.2607, 0.2607, 0.2607], ["O", "12b", 0.0385, 0.255, 0.2979]], "relaxed_in": "r²SCAN+rVV10", "starting_structure": "a calculated one from the Materials Project"}, "values": {"has_imaginary_modes": false, "highest_frequency_cm-1": 607, "optical_frequencies_at_gamma_cm-1": [36, 36, 43, 43, 43, 47, 48, 48, 48, 51, 51, 51, 51, 51, 52, 58, 58, 58, 63, 63, 63, 63, 63, 71, 72, 72, 72, 73, 73, 73, 82, 82, 82, 84, 84, 84, 95, 95, 95, 97, 97, 100, 102, 102, 102, 135, 135, 135, 142, 142, 145, 146, 146, 146, 159, 159, 159, 246, 246, 247, 247, 247, 259, 283, 283, 283, 285, 285, 285, 513, 513, 521, 521, 521, 535, 535, 535, 596, 599, 599, 599], "highest_longitudinal_frequency_at_gamma_cm-1": 607, "frequencies_at_zone_boundary_cm-1": {"M": [22, 22, 26, 26, 34, 34, 41, 41, 47, 47, 50, 50, 55, 55, 55, 55, 57, 57, 60, 60, 63, 63, 63, 63, 69, 69, 70, 70, 74, 74, 75, 75, 77, 77, 80, 80, 87, 87, 88, 88, 91, 91, 95, 95, 99, 99, 107, 107, 134, 134, 141, 141, 145, 145, 146, 146, 151, 151, 162, 162, 245, 245, 247, 247, 257, 257, 283, 283, 283, 283, 294, 294, 516, 516, 516, 516, 534, 534, 546, 546, 604, 604, 605, 605], "X": [23, 23, 25, 25, 34, 34, 41, 41, 46, 46, 48, 48, 54, 54, 56, 56, 57, 57, 59, 59, 60, 60, 62, 62, 64, 64, 68, 68, 71, 71, 73, 73, 76, 76, 85, 85, 89, 89, 90, 90, 93, 93, 96, 96, 98, 98, 105, 105, 137, 137, 143, 143, 144, 144, 146, 146, 151, 151, 163, 163, 246, 246, 248, 248, 257, 257, 275, 275, 286, 286, 297, 297, 514, 514, 518, 518, 533, 533, 548, 548, 600, 600, 604, 604], "R": [33, 33, 33, 33, 36, 36, 36, 36, 45, 45, 45, 45, 53, 53, 53, 53, 58, 58, 58, 58, 68, 68, 68, 68, 72, 72, 72, 72, 74, 74, 74, 74, 78, 78, 78, 78, 89, 89, 89, 89, 89, 89, 89, 89, 105, 105, 105, 105, 134, 134, 134, 134, 144, 144, 144, 144, 157, 157, 157, 157, 245, 245, 245, 245, 269, 269, 269, 269, 292, 292, 292, 292, 514, 514, 514, 514, 540, 540, 540, 540, 607, 607, 607, 607]}, "dispersion_cm-1": {"(ζ, 0, 0)": {"ζ = 0": [0, 0, 0, 36, 36, 43, 43, 43, 47, 48, 48, 48, 51, 51, 51, 51, 52, 52, 58, 58, 58, 63, 63, 63, 63, 63, 71, 71, 71, 73, 73, 73, 74, 82, 82, 83, 84, 84, 86, 95, 95, 97, 97, 100, 100, 102, 102, 104, 135, 135, 142, 142, 143, 145, 146, 146, 154, 159, 159, 165, 246, 246, 247, 247, 257, 259, 283, 283, 284, 285, 285, 296, 513, 513, 521, 521, 532, 535, 535, 559, 596, 599, 599, 607], "ζ = 1/4*": [12, 13, 20, 32, 35, 39, 40, 44, 45, 47, 47, 48, 52, 53, 53, 53, 56, 56, 58, 58, 59, 62, 62, 63, 65, 66, 67, 68, 71, 71, 74, 75, 75, 79, 85, 85, 85, 85, 88, 94, 95, 95, 96, 98, 99, 100, 104, 105, 134, 140, 140, 142, 144, 145, 145, 146, 152, 156, 161, 165, 246, 246, 247, 248, 253, 267, 271, 280, 285, 285, 294, 296, 513, 514, 518, 521, 532, 534, 540, 555, 598, 599, 601, 606], "ζ = 1/2": [23, 23, 25, 25, 34, 34, 41, 41, 46, 46, 48, 48, 54, 54, 56, 56, 57, 57, 59, 59, 60, 60, 62, 62, 64, 64, 68, 68, 71, 71, 73, 73, 76, 76, 85, 85, 89, 89, 90, 90, 93, 93, 96, 96, 98, 98, 105, 105, 137, 137, 143, 143, 144, 144, 146, 146, 151, 151, 163, 163, 246, 246, 248, 248, 257, 257, 275, 275, 286, 286, 297, 297, 514, 514, 518, 518, 533, 533, 548, 548, 600, 600, 604, 604]}, "(ζ, ζ, 0)": {"ζ = 0": [0, 0, 0, 36, 36, 43, 43, 43, 47, 48, 48, 48, 51, 51, 51, 51, 52, 52, 58, 58, 58, 63, 63, 63, 63, 63, 71, 71, 71, 73, 73, 73, 74, 82, 82, 83, 84, 84, 86, 95, 95, 97, 97, 100, 100, 102, 102, 104, 135, 135, 142, 142, 143, 145, 146, 146, 154, 159, 159, 165, 246, 246, 247, 247, 257, 259, 283, 283, 284, 285, 285, 296, 513, 513, 521, 521, 532, 535, 535, 559, 596, 599, 599, 607], "ζ = 1/4*": [13, 17, 29, 30, 32, 38, 40, 43, 44, 46, 47, 49, 52, 53, 54, 56, 56, 58, 59, 59, 60, 62, 63, 63, 65, 66, 67, 69, 70, 72, 73, 75, 76, 79, 80, 84, 86, 88, 88, 91, 94, 94, 95, 96, 98, 101, 105, 106, 133, 138, 141, 143, 144, 145, 145, 146, 152, 153, 160, 165, 246, 246, 247, 248, 253, 266, 272, 281, 285, 286, 295, 296, 514, 514, 517, 520, 532, 534, 541, 553, 600, 600, 603, 606], "ζ = 1/2": [22, 22, 26, 26, 34, 34, 41, 41, 47, 47, 50, 50, 55, 55, 55, 55, 57, 57, 60, 60, 63, 63, 63, 63, 69, 69, 70, 70, 74, 74, 75, 75, 77, 77, 80, 80, 87, 87, 88, 88, 91, 91, 95, 95, 99, 99, 107, 107, 134, 134, 141, 141, 145, 145, 146, 146, 151, 151, 162, 162, 245, 245, 247, 247, 257, 257, 283, 283, 283, 283, 294, 294, 516, 516, 516, 516, 534, 534, 546, 546, 604, 604, 605, 605]}, "(ζ, ζ, ζ)": {"ζ = 0": [0, 0, 0, 36, 36, 43, 43, 43, 47, 48, 48, 48, 51, 51, 51, 51, 52, 52, 58, 58, 58, 63, 63, 63, 63, 63, 71, 71, 71, 73, 73, 73, 74, 82, 82, 83, 84, 84, 86, 95, 95, 97, 97, 100, 100, 102, 102, 104, 135, 135, 142, 142, 143, 145, 146, 146, 154, 159, 159, 165, 246, 246, 247, 247, 257, 259, 283, 283, 284, 285, 285, 296, 513, 513, 521, 521, 532, 535, 535, 559, 596, 599, 599, 607], "ζ = 1/4*": [18, 19, 26, 32, 35, 38, 39, 43, 44, 45, 46, 48, 52, 54, 56, 56, 57, 59, 59, 60, 61, 63, 64, 64, 65, 67, 67, 69, 71, 72, 73, 76, 76, 79, 80, 81, 86, 88, 89, 91, 91, 93, 94, 95, 100, 101, 104, 107, 132, 139, 139, 144, 144, 145, 145, 146, 151, 155, 158, 165, 245, 246, 246, 247, 255, 264, 276, 283, 284, 284, 294, 296, 514, 515, 516, 518, 534, 534, 541, 551, 602, 602, 604, 607], "ζ = 1/2": [33, 33, 33, 33, 36, 36, 36, 36, 45, 45, 45, 45, 53, 53, 53, 53, 58, 58, 58, 58, 68, 68, 68, 68, 72, 72, 72, 72, 74, 74, 74, 74, 78, 78, 78, 78, 89, 89, 89, 89, 89, 89, 89, 89, 105, 105, 105, 105, 134, 134, 134, 134, 144, 144, 144, 144, 157, 157, 157, 157, 245, 245, 245, 245, 269, 269, 269, 269, 292, 292, 292, 292, 514, 514, 514, 514, 540, 540, 540, 540, 607, 607, 607, 607]}}, "density_of_states": {"bin_width_cm-1": 40, "percent_of_modes": [7, 33, 16, 12, 2, 0, 8, 6, 0, 0, 0, 0, 5, 5, 1, 4]}, "mean_frequency_cm-1": 176, "mean_frequency_by_element_cm-1": {"Cs": 69, "Bi": 105, "O": 307}, "debye_temperature_of_the_mean_frequency_K": 337, "widest_gap_cm-1": 216, "branch_groups": [{"branches": 48, "range_cm-1": [0, 107], "kinetic_energy_percent": {"Cs": 73, "Bi": 22}}, {"branches": 12, "range_cm-1": [132, 166], "kinetic_energy_percent": {"O": 92}}, {"branches": 12, "range_cm-1": [245, 297], "kinetic_energy_percent": {"O": 95}}, {"branches": 4, "range_cm-1": [513, 522], "kinetic_energy_percent": {"O": 92}}, {"branches": 4, "range_cm-1": [532, 559], "kinetic_energy_percent": {"O": 93}}, {"branches": 4, "range_cm-1": [596, 607], "kinetic_energy_percent": {"O": 95}}], "zero_point_energy_meV_per_atom": 32.7, "vibrational_free_energy_meV_per_atom": {"50 K": 31, "100 K": 24, "200 K": -3, "298 K": -40, "600 K": -195, "1000 K": -459}, "vibrational_entropy_J_per_K_mol_atoms": {"50 K": 8.6, "100 K": 18.6, "200 K": 31.8, "298 K": 40.5, "600 K": 57.0, "1000 K": 69.5}, "isochoric_heat_capacity_J_per_K_mol_atoms": {"50 K": 11.6, "100 K": 16.9, "200 K": 20.9, "298 K": 22.7, "600 K": 24.3, "1000 K": 24.7}, "isochoric_specific_heat_at_298_K_J_per_g_K": 0.242, "mean_on_site_force_constant_N_per_m": {"Cs": 42, "Bi": 338, "O": 118}, "rms_displacement_along_one_axis_at_298_K_Å": {"Cs": 0.149, "Bi": 0.135, "O": 0.163}, "rms_displacement_along_one_axis_at_0_K_Å": {"Cs": 0.047, "Bi": 0.038, "O": 0.074}}, "ground_state": {"method": "r²SCAN+rVV10", "program": "dft", "energy_above_hull_meV_per_atom": 0, "magnetic_order": "none"}, "notes_on_the_results": {"notes": ["The zone's boundary is listed only where a wave doubles the cell. The softest mode there has 61% of its kinetic energy on Cs and 31% on Bi. O moves furthest.", "The remaining notes are on the crystal's structure and ground state.", "Learned potentials relaxed some other structures of this formula and put them higher, and DFT didn't calculate them, so one may still be lower."]}, "run_times": {"this_property": ["r²SCAN+rVV10 single point (28 atoms, 16 k-points): 27 s on 4 vCPUs (AMD EPYC).", "r²SCAN+rVV10 single point, 63 runs: from 12 s (28 atoms, 16 k-points) to 67 s (56 atoms, 8 k-points) on 16 vCPUs, summing to 34 min.", "r²SCAN DFPT permittivity and Born charges with their ground state (28 atoms, 3×3×3 k-mesh, further k-points of its own for the field's response): 28 s on 16 vCPUs (AMD EPYC).", "phonopy, phonon spectrum and thermal properties from given force constants (28 atoms): 2 s on 4 vCPUs (AMD EPYC).", "phonopy, phonon density of states from given force constants (28 atoms): 2 s on 4 vCPUs (AMD EPYC).", "phonopy, phonon dispersion from given force constants (28 atoms): 2 s on 4 vCPUs (AMD EPYC).", "Together these used 9.3 vCPU-hours."]}}